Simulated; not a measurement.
{"formula": "CsSb4O6Br", "space_group": "P6/mmm", "property": "effective masses", "method": {"name": "r²SCAN+rVV10 without spin–orbit coupling or phonons, as the bare bands' conductivity masses, averaged over each edge's carriers at 300 K", "program": "The DFT code and BoltzTraP2 26.3.1", "known_error": "In our tests against HSE06 with spin–orbit coupling, r²SCAN's mean masses were 8% off for the electrons of 12 semiconductors and 13% off for the holes of nine, which were mostly too light."}, "notes": ["A carrier's mass is the harmonic mean over directions.", "The distance to the next band is the least at one k-point, among the states within 0.1 eV of the edge.", "The remaining notes are on the crystal's structure and ground state.", "The gap in r²SCAN+rVV10 is typically 20 to 30% too narrow, by our tests."], "values": {"electron_mass_mₑ": 0.81, "electron_masses_by_direction_mₑ": {"in the ab plane": 0.6, "along c": 2.7}, "electron_density_of_states_mass_mₑ": 1.5, "effective_density_of_conduction_states_at_300_K_per_cm3": 4.5e+19, "conduction_bottom_at": "K", "distance_to_the_next_conduction_band_eV": 1.43, "hole_mass_mₑ": 1.4, "hole_masses_by_direction_mₑ": {"in the ab plane": 1.2, "along c": 2.0}, "hole_density_of_states_mass_mₑ": 4.2, "effective_density_of_valence_states_at_300_K_per_cm3": 2.2e+20, "valence_top_at": "L", "distance_to_the_next_valence_band_eV": 0.11}, "structure": {"cell": {"a": 5.746, "c": 9.559}, "sites": [["Cs", "1a", 0, 0, 0], ["Sb", "4h", "1/3", "2/3", 0.2943], ["O", "6i", 0.5, 0, 0.1832], ["Br", "1b", 0, 0, 0.5]], "relaxed_in": "r²SCAN+rVV10", "starting_structure": "a calculated one, made by putting other elements into a structure from the Materials Project or the Crystallography Open Database and relaxing it with the learned potential PET-OMat"}, "ground_state": {"method": "r²SCAN+rVV10", "program": "dft", "energy_above_hull_meV_per_atom": 55, "magnetic_order": "none"}, "run_times": {"this_property": ["r²SCAN+rVV10 single point with band energies (12 atoms, 48 k-points, bands at 24 k-points): 15 s on 4 vCPUs (Intel Xeon).", "r²SCAN+rVV10 single point with band energies, 4 runs (12 atoms, 48 k-points): from 11 s (bands at 156 k-points) to 19 s (bands at 320 k-points) on 16 vCPUs (Intel Xeon), summing to 53 s.", "BoltzTraP2, band interpolation and Boltzmann transport (12 atoms, 7 bands, 348 irreducible k-points): 5 s on 4 vCPUs (AMD EPYC).", "Together these used 15 vCPU-minutes."]}}